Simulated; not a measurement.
{"formula": "Mn2Ni3Si", "space_group": "P6_3/mmc", "property": "magnetic ground state among collinear orders", "method": {"name": "r²SCAN", "program": "dft", "known_error": "On metals of V to Ni other than oxides and halides in our tests, it told rightly whether a magnet has a net moment or is an antiferromagnet in 82 of 96, made strong magnets' net moments 14% too large on average, and gave moments to 13 of 22 that have no magnetic order. Its competing phases and elements may have used any of our builds. Put on one zero, their energies agreed within 0.13 meV per atom in nine of ten, but about one magnetic run in fifty ended in another state."}, "notes": ["The moments are spins alone, and a site's is that within a sphere whose radius is about 0.4 of its atom's shortest bond.", "Plain r²SCAN's moments in the antiferromagnetic metals that we tested were about right where the measured ones are large, but 1 to 2 μB too high where those are about 2 μB or less. Plain r²SCAN also gives moments, small or large, to many metals that have no magnetic order.", "r²SCAN's large moments on Mn made several metals' volumes over 5% too large in our tests."], "caution": "Some of these results are doubtful; see the notes after them.", "values": {"magnetic_order": "antiferromagnetic", "kind_of_order_is_decided_in_this_method": true, "net_moment_μB_per_formula_unit": 0.0, "site_moments_μB": {"Mn": [3.88, -3.88]}, "list_of_orders": [{"order": "the ground state's order (spins opposed in all of the Mn–Mn pairs at 2.74 Å and all at 2.90 Å)", "energy_meV_per_magnetic_atom": -19.8}, {"order": "parallel spins", "energy_meV_per_magnetic_atom": 0}, {"order": "spins opposed in half of the Mn–Mn pairs at 2.74 Å and half at 2.90 Å", "energy_meV_per_magnetic_atom": 21}, {"order": "spins opposed in all of the Mn–Mn pairs at 2.74 Å and 2/3 at 2.90 Å", "energy_meV_per_magnetic_atom": 34}]}, "structure": {"cell": {"a": 4.761, "c": 7.286}, "sites": [["Mn", "4f", "1/3", "2/3", 0.0655], ["Ni", "6h", 0.8298, 0.6596, 0.25], ["Si", "2a", 0, 0, 0]], "relaxed_in": "r²SCAN", "starting_structure": "a calculated one from the Alexandria database"}, "ground_state": {"method": "r²SCAN", "program": "dft", "energy_above_hull_meV_per_atom": 3}, "notes_on_the_results": {"notes": ["By their coarse meshes of k-points, the list's energies can be several meV off.", "Spins are opposed in all of the Mn–Mn pairs at 2.69 Å and in all at 2.91 Å. The spins form alternating (001) layers, 0.9 to 2.7 Å apart.", "This is the lowest state found from ten collinear starts. The list's distances and energies, per Mn, are from rougher runs with fewer k-points, on the structure relaxed from parallel spins. With the two compared states relaxed and with the full k-points, this state lies 24 meV per Mn below parallel spins. The list leaves out further states, from +55 up."]}}